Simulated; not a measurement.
{"formula": "RuAu2Zn5", "space_group": "I4/mmm", "property": "Bader charges", "method": {"name": "r²SCAN, with Bader's analysis of the density", "program": "our DFT code", "known_error": "In our tests on over 100 crystals, our DFT code's and VASP's mean charges of an element differed by 0.01 e in the median, and by about 0.3 e at most, in perchlorates, where our DFT code's match a calculation with all the electrons."}, "notes": ["Sites are numbered by element in the order of the structure's list, and are given only where an element's atoms differ by 0.05 e or more.", "A Bader charge is not an oxidation state: in a salt it's usually smaller, and in an alloy it also counts how the atoms share the space.", "Our own script averages the atoms' charges, and gives any maximum of the density on a bond between two like atoms of a non-metal or metalloid to those atoms.", "Electrons between the atoms, as in an electride, count as an atom's unless the density has a maximum there.", "The values leave out spin–orbit coupling."], "structure": {"cell": {"a": 3.973, "c": 14.826}, "sites": [["Ru", "2a", 0, 0, 0], ["Au", "4e", 0, 0, 0.236], ["Zn", "2b", 0, 0, 0.5], ["Zn", "8g", 0, 0.5, 0.1171]], "relaxed_in": "r²SCAN", "starting_structure": "a calculated one from the Alexandria database"}, "values": {"mean_charges_e": {"Ru": -0.55, "Au": -0.52, "Zn": 0.32}, "charges_of_unlike_sites_e": {"Zn1": 0.17, "Zn2": 0.35}, "mean_basin_volumes_Å3": {"Ru": 17.6, "Au": 19.2, "Zn": 12.2}}, "ground_state": {"method": "r²SCAN", "program": "our DFT code", "energy_above_hull_meV_per_atom": 29, "magnetic_order": "none"}, "run_times": {"this_property": ["Our DFT code, r²SCAN single point with Bader charges (8 atoms, 800 k-points): 30 s on 4 vCPUs (AMD EPYC)."]}}